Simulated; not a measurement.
{"material": "amorphous Ge₄₀Si₂₃S₃₇", "nominal_atomic_percent": {"Ge": 40.0, "S": 37.0, "Si": 23.0}, "how_its_cells_were_made": "A learned potential (a NEP) cooled 6 melts of about 100 atoms (starting temperature 1200 K) at 0.7 K/ps, under 0.3 GPa, and another, PET-MAD, annealed them. VASP, in r²SCAN+rVV10 without spin, then relaxed each glass's atoms and volume at 0 K. The melts were cooled under a load, which was chosen to bring six trial glasses near their measured densities. So fast a quench leaves more disorder than a real glass has, and the composition may really crystallise or unmix.", "cell": "Number 5 of 6. One cell's values scatter about the glass's.", "atoms_in_the_cell": {"Ge": 40, "S": 37, "Si": 23}, "structure": {"method": "A learned potential's quench, last relaxed in r²SCAN+rVV10 by our DFT code.", "cubic_cell_side_angstrom": 13.27, "positions_angstrom": {"Ge": [[6.89, 5.0, 0.09], [8.46, 3.45, 12.31], [8.31, 10.35, 1.37], [7.15, 7.28, 12.38], [5.31, 6.99, 3.48], [7.54, 5.32, 2.47], [6.17, 7.51, 7.94], [13.03, 6.67, 0.18], [9.6, 2.3, 0.93], [1.98, 11.33, 10.23], [2.05, 4.05, 2.8], [10.8, 9.31, 3.48], [0.8, 6.3, 2.41], [3.95, 8.52, 1.9], [10.61, 7.0, 4.1], [1.5, 10.03, 12.31], [4.48, 4.97, 0.56], [3.06, 9.81, 8.58], [4.32, 12.34, 10.77], [8.22, 2.93, 2.84], [13.2, 10.77, 6.48], [3.74, 7.19, 13.19], [3.53, 10.56, 0.56], [8.66, 12.66, 4.31], [1.74, 8.52, 2.91], [1.16, 10.96, 2.62], [10.98, 12.91, 3.37], [12.44, 10.94, 4.07], [10.16, 4.95, 11.35], [12.25, 4.53, 12.67], [10.15, 13.18, 0.97], [10.75, 9.71, 1.07], [0.25, 1.57, 0.02], [8.14, 12.98, 6.65], [12.98, 10.79, 0.59], [8.01, 12.29, 13.21], [9.92, 5.91, 2.0], [4.08, 7.73, 9.35], [5.14, 11.06, 8.75], [1.58, 7.55, 12.11]], "S": [[10.0, 10.6, 10.86], [7.19, 8.38, 1.12], [13.17, 2.95, 11.47], [1.71, 1.89, 8.86], [9.72, 7.78, 7.66], [7.47, 12.76, 9.98], [12.86, 4.14, 5.16], [3.52, 4.46, 10.55], [13.15, 12.81, 7.43], [12.62, 9.71, 8.39], [5.08, 1.13, 8.31], [4.67, 11.46, 3.89], [2.28, 10.07, 6.32], [4.38, 4.87, 2.85], [10.37, 4.69, 9.1], [0.46, 7.25, 6.06], [8.76, 1.7, 7.5], [5.59, 1.65, 4.64], [2.22, 0.62, 12.29], [7.47, 8.83, 5.04], [10.6, 1.07, 10.41], [3.45, 3.84, 6.97], [5.18, 10.42, 12.17], [8.02, 5.4, 6.28], [2.93, 0.77, 2.38], [9.54, 11.39, 7.49], [6.94, 9.64, 9.29], [9.73, 3.05, 4.54], [7.41, 2.64, 10.52], [7.13, 6.02, 9.49], [0.92, 5.47, 8.89], [12.6, 1.15, 3.86], [5.43, 1.74, 0.06], [4.06, 7.13, 5.55], [2.55, 3.67, 0.42], [2.64, 0.44, 5.81], [9.59, 7.22, 11.72]], "Si": [[7.07, 0.91, 3.28], [3.34, 1.62, 0.46], [11.35, 12.33, 10.79], [2.36, 3.91, 8.82], [8.59, 11.06, 9.33], [8.91, 7.29, 5.73], [8.83, 5.91, 8.24], [4.63, 13.12, 5.24], [13.05, 11.66, 9.24], [4.27, 12.39, 1.97], [3.25, 1.74, 7.38], [8.6, 10.24, 3.8], [6.26, 0.09, 1.25], [8.66, 1.21, 9.56], [11.26, 3.9, 1.51], [2.21, 8.15, 5.2], [5.8, 12.69, 7.19], [2.39, 6.29, 10.21], [10.72, 7.47, 0.36], [12.14, 12.82, 12.94], [11.68, 3.06, 3.71], [12.79, 6.16, 4.45], [5.1, 8.31, 11.51]]}}, "density": {"method": "The volume that VASP's r²SCAN+rVV10 gave after the learned potential's quench.", "known_error": "It was about 4% under the measured density in 32 chalcogenide glasses and films.", "g_per_cm3": 3.37}, "thermal_conductivity": {"method": "Calculated by the harmonic theory of Allen and Feldman, in r²SCAN+rVV10 without spin, by our plane-wave PAW DFT code. That relaxed the cell's atoms again at its volume, to 0.003 eV/Å, and found its force constants by perturbation theory, at 300 eV and Γ. They were interpolated to 4×4×4 wavevectors. The long-ranged forces of the Born charges are left out in this cell, where the filled and empty levels at that k-point, which may be a defect's, lie within 0.5 eV, and the levels there are smeared by 0.05 eV. A mode's diffusivity sums its couplings to the others by the heat flux, and we gave that sum's delta function a Gaussian's standard deviation of 0.69 meV, which is four spacings of the lower half of the modes. The modes have Bose–Einstein statistics, and the structure is frozen at every temperature. Anharmonicity, the long free paths of sound waves, any electrons' heat and a film's interfaces are left out.", "known_error": "It usually reads low, and it failed its check on changes. For about 35 chalcogenide glasses and films at room temperature, it gave a median of about 0.75 of the measured value, and 0.6 to 1.15 for eight in ten. Most bulk selenides read about 0.7, as did Ge₂Sb₂Te₅, the best-measured film, while one laboratory's films and two Te-rich glasses mostly read high. It followed the changes among bulk Ge–Ga–Se glasses, but among like tellurides it did worse than assuming none. Other temperatures are unchecked, and many such glasses soften or crystallise below 600 K.", "at_300_k_w_per_m_k": 0.272, "along_x_y_and_z_at_300_k_w_per_m_k": [0.268, 0.268, 0.279], "by_temperature_w_per_m_k": {"100 K": 0.221, "150 K": 0.249, "200 K": 0.261, "250 K": 0.268, "300 K": 0.272, "400 K": 0.276, "500 K": 0.278, "600 K": 0.279}}, "run_times": ["r²SCAN+rVV10 relaxation, perturbation theory and Allen–Feldman sums in our DFT code (100 atoms): 449 s on 16 vCPUs (AMD EPYC)."]}